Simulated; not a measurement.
{"reaction": "Zr(NMe2)3(NEt2) → Zr(NHEt)(NMe2)3 + C2H4", "what": "Loss of an alkene from NEt2 in (diethylamido)tris(dimethylamido)zirconium, in the gas", "ligands": {"NMe2": "dimethylamido", "NEt2": "diethylamido", "NHEt": "ethylamido"}, "about": "Each species is calculated as one uncharged molecule in vacuum, in its lowest form found, whatever its form in a real solid, liquid or vapour. Molecules are chosen to fill series, and some have never been made.", "series": ["Loss of an alkene from NEt2 in M(NMe2)3(NEt2), in the gas", "Loss of an alkene from X in Zr(NMe2)3X, in the gas", "Loss of an alkene from NEt2 in Zr(NEt2)Z3, in the gas"], "method": {"program": "The DFT code, in Gaussian basis sets, with all electrons and scalar relativity (X2C).", "structures": "Shapes, conformers and spins were searched with the learned potential OrbMol-v2. The lowest few of each spin were then relaxed in PBE0-D3(BJ), which also gave the harmonic vibrations. That used x2c-TZVPPall on C and H, and the energies' basis on other atoms.", "energies": "Single points on those structures, each with a search for lower electronic states, in x2c-TZVPPall (quadruple zeta from K on) with added diffuse functions, and with no counterpoise correction. Open shells are unrestricted, and so is a singlet where that lowers it. Each species has the spin that is lowest in ωB97M-V, which is the main method. ωB97M(2) is a double hybrid.", "CCSD(T)": "On restricted Hartree–Fock orbitals, in x2c-TZVPPall, plus MP2's change on going to x2c-QZVPPall with added diffuse functions. Hf to Hg instead have cc-pwCVTZ-PP and cc-pwCVQZ-PP, with core potentials. The valence is correlated, with any shells just under it, and the rest is frozen. It isn't extrapolated to a complete basis.", "thermal_terms": "An ideal gas at 1 bar, of rigid rotors with PBE0-D3(BJ)'s unscaled harmonic vibrations. The entropy of modes under about 100 cm⁻¹ is damped by Grimme's formula. Only one conformer counts, so entropies and free energies of floppy molecules are rough. All the methods share these terms, and the spin–orbit shift.", "charges_and_bond_orders": "Intrinsic charges and spin populations come from the DFT code's own form of intrinsic atomic orbitals, and bond orders are Wiberg–Mayer indices in similar orbitals.", "spin_orbit_coupling": "Its shift is that of self-consistent two-component PBE0, in a triple-zeta basis with spin–orbit core potentials on heavy atoms. A light degenerate radical has its first-order lowering instead, and a free F, Cl or Br atom has its hydride's shift plus that lowering (an atom's from the DFT code's built-in PBE atom)."}, "check_against_measurements": "This kind of step is unchecked, as the check had no such case. On 16 measured enthalpies of reductive elimination (of H2, CH4, SiH4 or a halogen, mostly from groups 13 and 14), ωB97M-V is off by a mean of 11 kJ/mol (3.7%), and passes the marks that were set beforehand.", "check_of_the_search": "Of 139 random reactions that were searched again, with 2.5 times the effort and other random starts, 0 of 263 species and 2 of 32 saddles came out over 4 kJ/mol lower. The largest fall in a barrier was 41 kJ/mol (13%). The reaction enthalpies moved by a mean of 0.1 kJ/mol (0.04%). That leaves out 1 whose repeat hadn't ended.", "products_less_reactants": {"enthalpy_at_298_K_kJ_per_mol": {"ωB97M-V": 82.9, "PBE0-D3(BJ)": 95.9, "r²SCAN-D4": 87.5, "ωB97M(2)": 85.8, "CCSD(T)": 81.4}, "agreement": "The 5 values agree on its sign. They span 15 kJ/mol, or 18% of ωB97M-V's.", "its_parts_kJ_per_mol": {"ωB97M-V electronic energy": 93.5, "spin–orbit shift": 0.0, "PBE0-D3(BJ) zero-point energy": -14.7, "heating to 298 K": 4.1}, "PBE0-D3(BJ)_entropy_at_298_K_J_per_mol_K": 177, "ωB97M-V_Gibbs_energy_at_1_bar_kJ_per_mol": {"298 K": 30, "500 K": -6, "700 K": -42}, "D3(BJ)_dispersion's_part_of_PBE0's_value_kJ_per_mol": 20.4}, "barrier": {"path": "One step, in the reactant's spin, in which a hydrogen moves from the alkyl group's second carbon to the ligand's donor atom, whose bond to that group breaks. No other mechanism was searched, and one may be faster.", "search": "It's the lowest found in 48 tries with the learned potential OrbMol-v2, refined in PBE0-D3(BJ). Only the potential's own saddle, which lies close by, was followed downhill to both sides.", "check_against_measurements": "This kind of step is unchecked, as the check had no such case. A check on 9 measured activation energies (of β-hydride elimination from alkyls of B, Al and Ga, and of the decay of SiH4, Si2H6 and GeH4) missed its marks, as only 5 gave a saddle in PBE0. With ωB97M-V added for such saddles, 9 of the same cases give one, and ωB97M-V is off by a mean of 10 kJ/mol (6.3%), and most on Si2H6, whose saddle lies under its products. Its changes between like molecules are 83% off, and too few are clear for a verdict.", "from_the_separate_reactants_to_the_saddle_without_tunnelling": {"enthalpy_at_298_K_kJ_per_mol": {"ωB97M-V": 270.3, "PBE0-D3(BJ)": 263.7, "r²SCAN-D4": 260.3, "ωB97M(2)": 272.1, "CCSD(T)": 269.7}, "agreement": "The 5 values agree on its sign. They span 12 kJ/mol, or 4% of ωB97M-V's.", "its_parts_kJ_per_mol": {"ωB97M-V electronic energy": 285.4, "spin–orbit shift": 0.0, "PBE0-D3(BJ) zero-point energy": -14.4, "heating to 298 K": -0.7}, "PBE0-D3(BJ)_entropy_at_298_K_J_per_mol_K": -4, "ωB97M-V_Gibbs_energy_at_1_bar_kJ_per_mol": {"298 K": 272, "500 K": 272, "700 K": 272}, "D3(BJ)_dispersion's_part_of_PBE0's_value_kJ_per_mol": -4.2}, "saddle_in_PBE0-D3(BJ)": {"imaginary_wavenumber_cm⁻¹": 975, "breaking": [{"bond": "C–H", "length_Å": 1.696, "order": 0.31}, {"bond": "N–C", "length_Å": 1.536, "order": 0.89}], "forming": [{"bond": "N–H", "length_Å": 1.153, "order": 0.56}], "moving_hydrogen's_intrinsic_charge_e": 0.26, "centre's_intrinsic_charge_e": 1.38, "atoms_Å": "Zr 0.000 0.000 0.000; C -1.329 -1.001 2.416; N -1.301 -1.198 0.987; C -2.257 -2.177 0.540; H -2.315 -0.664 2.766; H -0.603 -0.236 2.724; H -1.076 -1.919 2.964; H -2.067 -3.159 0.993; H -2.207 -2.297 -0.543; H -3.285 -1.889 0.801; C 1.094 -0.563 -2.936; N 0.037 -0.371 -1.980; C -1.276 -0.331 -2.584; H 0.979 -1.511 -3.479; H 1.111 0.242 -3.682; H 2.065 -0.585 -2.437; H -1.546 -1.295 -3.038; H -2.047 -0.088 -1.841; H -1.346 0.447 -3.352; C 2.341 -0.839 1.974; N 1.849 -0.116 0.832; C 2.861 0.722 0.233; H 2.693 -0.161 2.766; H 3.186 -1.489 1.706; H 1.561 -1.475 2.397; H 2.457 1.282 -0.619; H 3.711 0.134 -0.140; H 3.253 1.463 0.944; C -1.402 3.246 -1.725; C -0.215 3.016 -0.835; N -0.794 2.034 0.193; C -1.042 2.644 1.501; C 0.212 2.879 2.320; H -1.742 2.187 -0.445; H -1.313 2.779 -2.707; H -1.685 4.292 -1.836; H 0.665 2.554 -1.305; H 0.135 3.903 -0.301; H -1.569 3.594 1.336; H -1.731 1.999 2.053; H -0.036 3.357 3.270; H 0.731 1.941 2.535; H 0.913 3.527 1.792"}}, "rates": {"method": "Transition-state theory for this one path, with no tunnelling or recrossing. It's capped where the step or its reverse would outrun the collisions of hard spheres 5 Å across. It's the forward rate alone, in the high-pressure limit, so a small molecule at a reactor's pressure can be far slower, and a surface far faster. The rates aren't checked against measurements, and an error of 10 kJ/mol changes one 8-fold at 300 °C. The methods share their entropies, whose error can be tenfold too, and isn't in the spread.", "200 °C": {"log10_of_the_rate_per_s": {"ωB97M-V": -17.0, "PBE0-D3(BJ)": -16.3, "r²SCAN-D4": -15.9, "ωB97M(2)": -17.2, "CCSD(T)": -17.0}, "spread_across_methods_in_powers_of_ten": 1.3, "in_ωB97M-V": {"set_by": "the saddle", "ΔH_kJ_per_mol": 270, "log10_of_the_prefactor_of_exp(−ΔH/RT)_per_s": 12.8}}, "300 °C": {"log10_of_the_rate_per_s": {"ωB97M-V": -11.7, "PBE0-D3(BJ)": -11.1, "r²SCAN-D4": -10.8, "ωB97M(2)": -11.9, "CCSD(T)": -11.7}, "spread_across_methods_in_powers_of_ten": 1.1, "in_ωB97M-V": {"set_by": "the saddle", "ΔH_kJ_per_mol": 270, "log10_of_the_prefactor_of_exp(−ΔH/RT)_per_s": 12.9}}, "400 °C": {"log10_of_the_rate_per_s": {"ωB97M-V": -8.0, "PBE0-D3(BJ)": -7.5, "r²SCAN-D4": -7.2, "ωB97M(2)": -8.1, "CCSD(T)": -7.9}, "spread_across_methods_in_powers_of_ten": 0.9, "in_ωB97M-V": {"set_by": "the saddle", "ΔH_kJ_per_mol": 270, "log10_of_the_prefactor_of_exp(−ΔH/RT)_per_s": 13.0}}}, "species": [{"species": "Zr(NMe2)3(NEt2)", "name": "(diethylamido)tris(dimethylamido)zirconium", "formula": "C10H28N4Zr", "spin": "singlet", "starts_relaxed": {"by the learned potential": 48, "by DFT, until clearly higher": 2}, "in_PBE0-D3(BJ)": {"bonds_to_the_centre": [{"ligand": "NMe2", "count": 3, "distances_Å": {"Zr–N": 2.058}, "bond_order": 0.92, "relaxed_force_constant_N_per_m": 265, "ligand's_intrinsic_charge_e": -0.36}, {"ligand": "NEt2", "count": 1, "distances_Å": {"Zr–N": 2.051}, "bond_order": 0.94, "relaxed_force_constant_N_per_m": 272, "ligand's_intrinsic_charge_e": -0.33}], "angles_degrees": {"N–Zr–N": [107, 109, 110, 111]}, "centre's_charge_e": {"intrinsic": 1.37, "Bader": 2.39}, "dipole_moment_D": 0.3, "highest_filled_level_eV": -5.62, "orbital_gap_eV": 5.35, "zero_point_energy_kJ_per_mol": 1001.7, "entropy_at_298_K_J_per_mol_K": 673, "strongest_harmonic_infrared_bands_[cm⁻¹,km/mol]": [[984, 365], [1286, 149], [2957, 572], [2962, 336], [2992, 218]], "atoms_Å": "Zr 0.000 0.000 0.000; C -1.055 -1.334 2.521; N -0.850 -1.513 1.107; C -1.321 -2.791 0.648; H -2.117 -1.420 2.801; H -0.716 -0.344 2.845; H -0.503 -2.078 3.115; H -0.809 -3.624 1.153; H -1.156 -2.903 -0.426; H -2.400 -2.921 0.829; C 0.539 -1.493 -2.505; N -0.215 -0.370 -2.004; C -0.942 0.312 -3.039; H -0.109 -2.264 -2.947; H 1.265 -1.193 -3.275; H 1.109 -1.973 -1.700; H -1.668 -0.349 -3.534; H -1.492 1.161 -2.627; H -0.273 0.698 -3.822; C 2.951 0.605 -0.461; N 1.998 0.051 0.466; C 2.629 -0.445 1.659; H 3.711 -0.133 -0.760; H 3.486 1.467 -0.034; H 2.454 0.950 -1.374; H 1.890 -0.874 2.340; H 3.162 0.351 2.201; H 3.366 -1.231 1.436; C 0.946 3.308 0.985; C -0.551 3.078 0.979; N -0.908 1.778 0.473; C -2.324 1.622 0.202; C -3.232 1.682 1.423; H 1.353 3.238 -0.026; H 1.455 2.563 1.599; H 1.180 4.298 1.380; H -0.936 3.229 1.998; H -1.032 3.853 0.360; H -2.653 2.374 -0.533; H -2.488 0.648 -0.292; H -4.271 1.507 1.138; H -2.943 0.923 2.152; H -3.180 2.657 1.908"}}, {"species": "Zr(NHEt)(NMe2)3", "name": "tris(dimethylamido)(ethylamido)zirconium", "formula": "C8H24N4Zr", "spin": "singlet", "starts_relaxed": {"by the learned potential": 40, "by DFT, until clearly higher": 2}, "in_PBE0-D3(BJ)": {"bonds_to_the_centre": [{"ligand": "NHEt", "count": 1, "distances_Å": {"Zr–N": 2.063}, "bond_order": 0.94, "relaxed_force_constant_N_per_m": 265, "ligand's_intrinsic_charge_e": -0.39}, {"ligand": "NMe2", "count": 2, "distances_Å": {"Zr–N": 2.042}, "bond_order": 0.96, "relaxed_force_constant_N_per_m": 274, "ligand's_intrinsic_charge_e": -0.33}, {"ligand": "NMe2", "count": 1, "distances_Å": {"Zr–N": 2.052}, "bond_order": 0.95, "relaxed_force_constant_N_per_m": 279, "ligand's_intrinsic_charge_e": -0.34}], "angles_degrees": {"N–Zr–N": [107, 108, 110, 111]}, "centre's_charge_e": {"intrinsic": 1.39, "Bader": 2.4}, "dipole_moment_D": 0.51, "highest_filled_level_eV": -5.76, "orbital_gap_eV": 5.46, "zero_point_energy_kJ_per_mol": 852.7, "entropy_at_298_K_J_per_mol_K": 632, "strongest_harmonic_infrared_bands_[cm⁻¹,km/mol]": [[544, 163], [982, 370], [1217, 137], [2961, 673], [2995, 300]], "atoms_Å": "Zr 0.000 0.000 0.000; C 2.518 3.332 -0.080; C 1.402 2.704 0.740; N 0.410 2.020 -0.062; H 2.114 4.073 -0.775; H 3.036 2.571 -0.666; H 3.247 3.836 0.560; H 1.844 1.980 1.436; H 0.940 3.477 1.371; H -0.029 2.661 -0.712; C -2.271 0.053 -1.835; N -0.987 -0.585 -1.689; C -0.677 -1.483 -2.766; H -2.475 0.723 -0.988; H -2.333 0.664 -2.748; H -3.096 -0.674 -1.867; H 0.303 -1.939 -2.612; H -0.660 -0.969 -3.738; H -1.414 -2.296 -2.845; C 2.286 -1.862 1.216; N 1.779 -0.988 0.193; C 2.749 -0.723 -0.841; H 1.526 -2.032 1.980; H 3.176 -1.441 1.709; H 2.579 -2.841 0.809; H 3.663 -0.257 -0.441; H 2.344 -0.036 -1.594; H 3.053 -1.639 -1.368; C -0.916 0.233 2.916; N -1.107 -0.457 1.666; C -2.202 -1.390 1.722; H -0.089 0.946 2.848; H -0.682 -0.464 3.734; H -1.809 0.800 3.216; H -3.151 -0.896 1.982; H -2.031 -2.173 2.475; H -2.339 -1.885 0.757"}}, {"species": "C2H4", "name": "ethylene", "formula": "C2H4", "smiles": "C=C", "spin": "singlet"}], "run_times": ["search over shapes, conformers and spins, with the learned potential OrbMol-v2, 3 runs (6 to 43 atoms): 14 to 673 s each on 4 vCPUs (AMD EPYC).", "PBE0-D3(BJ) relaxations and vibrations, in the DFT code, 2 runs (37 to 43 atoms): 1,051 to 1,379 s each on 16 vCPUs (AMD EPYC, Intel Xeon).", "single points in four functionals, with PBE0's charges and bond orders, in the DFT code, 3 runs (37 to 43 atoms): 306 to 417 s each on 16 vCPUs (AMD EPYC).", "PBE0-D3(BJ) relaxations and vibrations, in the DFT code (6 atoms): 10 s on 4 vCPUs (AMD EPYC).", "single points in four functionals, with PBE0's charges and bond orders, in the DFT code (6 atoms): 17 s on 4 vCPUs (AMD EPYC).", "PBE0 single points without and with spin–orbit coupling, in the DFT code, 3 runs (37 to 43 atoms): 36 to 51 s each on 16 vCPUs (AMD EPYC).", "CCSD(T) in a triple-zeta basis, and MP2 in a quadruple-zeta one, in the DFT code, 3 runs (37 to 43 atoms): 72 to 188 s each on one H200.", "PBE0 single points without and with spin–orbit coupling, in the DFT code (6 atoms): 3 s on 4 vCPUs (AMD EPYC).", "CCSD(T) in a triple-zeta basis, and MP2 in a quadruple-zeta one, in the DFT code (6 atoms): 5 s on 4 vCPUs (AMD EPYC).", "search for the saddle point, with the learned potential OrbMol-v2 (43 atoms): 2,653 s on 4 vCPUs (AMD EPYC).", "PBE0-D3(BJ) saddle search and vibrations, in the DFT code (43 atoms): 449 s on 16 vCPUs (AMD EPYC)."]}